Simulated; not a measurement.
{"formula": "Sr2CoO4", "space_group": "I4/mmm", "property": "surface energy and work function", "of": {"face": "(1 0 1)", "termination": "half a plane of O, with Sr at 0.51 Å beneath it as cut"}, "method": {"name": "r²SCAN on a slab", "program": "dft", "known_error": "In our r²SCAN tests on four faces of Fe and Ni, work functions were 0.25 to 1.0 eV too low, and Fe's mean surface energy matched measurement; other magnets' are untested."}, "notes": ["The slab was started in the crystal's magnetic order, and no other was tried at the face.", "The surface stress is rough: in our test on one face of a metal, it went from 0.8 to 1.9 N/m with the mesh and the thickness.", "The moments are sizes, for each element's outermost atoms, however deep those lie. Each is within a sphere whose radius is about 0.4 of its atom's shortest bond, so a change in that bond at the face changes the value by that alone.", "The cut leaves half of one plane on each side, and a face that ends in a whole plane can have very different values.", "The cut breaks 32.0 Sr–O (2.56 to 2.70 Å) and 4.0 Co–O (1.86 Å) bonds per nm², for the two new faces together.", "The slab's atoms weren't shaken in DFT, so any distortion that orders the orbitals at the face may have been missed. In our tests with a U on six faces whose ions have a choice of orbitals, shaking lowered two surface energies, by 12 and 23%.", "The slab is bare and stoichiometric. A learned potential (PET-OMat) chose its cut and starting positions, from which r²SCAN relaxed it, with its middle held. A reconstruction may have been missed, and no other thickness was tried.", "The remaining notes are on the crystal's structure and ground state.", "A real form can lie above another if it is made at high pressure or temperature. DFT can also misrank two forms, as r²SCAN puts rutile above anatase, and hcp Co above bcc.", "Without a U, r²SCAN can turn an insulating oxide or halide with moments into a metal.", "r²SCAN can give a metal moments that are too large, or that the real one lacks, and can choose the wrong order."], "caution": "Some of these results are doubtful; see the notes after them.", "values": {"surface_energy_J_per_m2": 1.22, "work_function_eV": 3.06, "tensile_surface_stress_averaged_over_directions_N_per_m": 1.1, "outer_atoms_move_out_from_slab_middle_A": {"O": -0.04}, "moment_within_spheres_of_topmost_atoms_μB": {"Co": {"least": 1.59, "greatest": 2.27}}, "their_moment_within_spheres_in_the_crystal_μB": {"Co": 1.69}}, "structure": {"cell": {"a": 3.806, "c": 12.329}, "sites": [["Sr", "4e", 0, 0, 0.358], ["Co", "2a", 0, 0, 0], ["O", "4c", 0, 0.5, 0], ["O", "4e", 0, 0, 0.1548]], "relaxed_in": "r²SCAN", "starting_structure": "a calculated one from the Materials Project", "slab": {"atoms": 42, "thickness_A": 10.7, "surface_cell": {"a": 6.73, "b": 7.77, "gamma": 73.2}}}, "ground_state": {"method": "r²SCAN", "program": "dft", "energy_above_hull_meV_per_atom": 18, "magnetic_order": "ferromagnetic", "kind_of_order_is_decided_in_this_method": false}, "notes_on_the_results": {"notes": ["In r²SCAN+U (U = 2.3 eV on Co) the crystal is a metal. Here it's relaxed and cut without the U, which our slabs keep only for closed shells, or for magnets with a clear gap. The slab's d or f electrons may still have settled in other orbitals than the crystal's, which isn't checked directly.", "Another cut of this face gives 1.25 J/m², as the mean of its two sides.", "Another cut of this face gives 1.14 J/m², as the mean of its two sides.", "Another cut of this face gives 1.18 J/m², as the mean of its two sides.", "The remaining notes are on the crystal's structure and ground state.", "The crystal lies 18 meV per atom above another structure of this formula, one built by analogy with a form of Ba₂CoO₄, in space group P2_1/c.", "The magnetic order is undecided, since the lowest states are too close to rank with confidence.", "A distortion to a lower symmetry strains the crystal by up to 2.1%, which is averaged out in the structure that is given."]}, "run_times": {"this_property": ["The learned potential PET-OMat, first guess at the structure, which DFT may not use (7 atoms): 8 s on 4 vCPUs (AMD EPYC).", "The learned potential PET-OMat, screening and relaxations of candidate slabs, 3 runs (at most 96 atoms): from 48 s (1 face) to 4.9 min (13 faces) on 16 vCPUs, summing to 6.7 min.", "r²SCAN relaxation in a fixed cell, 6 runs (spin-polarised, cell with vacuum): from 26 s (14 atoms, 100 k-points, 5 steps) to 6.6 min (42 atoms, 30 k-points, 7 steps) on 16 vCPUs (AMD EPYC), summing to 23 min.", "r²SCAN single point, 8 runs (spin-polarised): from 24 s (14 atoms, 210 k-points, cell with vacuum) to 9.9 min (42 atoms, 63 k-points, cell with vacuum) on 16 vCPUs (AMD EPYC), summing to 34 min.", "r²SCAN single point, 2 runs (spin-polarised): 5.7 min (14 atoms, 1,375 k-points) and 6.7 min (7 atoms, 2,310 k-points) on 4 vCPUs (Intel Xeon).", "r²SCAN single point with band energies (56 atoms, 55 k-points, bands at 18 k-points, spin-polarised, cell with vacuum): 2.5 min on 16 vCPUs (AMD EPYC).", "Together these used 18 vCPU-hours.", "These runs were for 6 cuts of its faces together."]}}